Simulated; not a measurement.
{"formula": "ZrAu6Zn", "space_group": "C2/m", "property": "relaxed structure and formation energy", "method": {"name": "r²SCAN", "program": "our DFT code", "known_error": "On alloys and other crystals with few anions or none in our tests, it missed measured formation enthalpies by 0.05 eV per atom and volumes by 1.5% on average. Its competing phases and elements may have used any of our builds. Put on one zero, their energies agreed within 0.13 meV per atom in nine of ten, but about one magnetic run in fifty ended in another state."}, "notes": ["A learned potential took the relaxation's first steps, and DFT finished it. No distortion of lower symmetry was looked for, except any that an order of spins or orbitals brings, so the crystal may be unstable against one.", "The values with spin–orbit coupling rest on a further run, with no atom moved. All the others leave it out. In our tests on six compounds, our DFT code and VASP differed by 0.01 eV per atom on average in the coupling's effect on the formation energy.", "The hull is built from a list of measured and predicted phases of these elements, in the same method. Most of those were relaxed by a learned potential and then loosely by DFT, which in a few left the potential's cell as it was.", "In our tests the cohesive energies of 22 transition metals missed by 0.4 eV per atom on average, and a compound carries its elements' errors in proportion.", "The states at the Fermi level are averaged over about 0.1 eV.", "A label such as Au1 counts that element's sites, in the structure's order.", "The formation energy is relative to ω-Zr (lower in r²SCAN than its usual form), fcc Au and hcp Zn.", "Our list of phases has no other structure of this formula, so none was compared."], "structure": {"cell": {"a": 9.181, "b": 4.214, "c": 7.994, "beta": 115.13}, "sites": [["Zr", "2a", 0, 0, 0], ["Au", "4i", 0.2356, 0, 0.3755], ["Au", "4i", 0.2536, 0, 0.8713], ["Au", "4i", 0.4924, 0, 0.2576], ["Zn", "2c", 0, 0, 0.5]], "relaxed_in": "r²SCAN", "before_relaxation": {"source": "a calculated one from the Alexandria database", "space_group": "C2/m", "cell": {"a": 9.254, "b": 4.233, "c": 8.165, "beta": 115.62}, "sites": [["Zr", "2a", 0, 0, 0], ["Au", "4i", 0.2406, 0, 0.3758], ["Au", "4i", 0.2531, 0, 0.8729], ["Au", "4i", 0.4951, 0, 0.2557], ["Zn", "2c", 0, 0, 0.5]]}}, "values": {"formation_energy_eV_per_atom": -0.312, "energy_above_hull_meV_per_atom": 45, "cohesive_energy_eV_per_atom": 3.77, "band_gap_eV": 0.0, "states_at_fermi_level_per_eV_per_atom": 0.33, "unenhanced_sommerfeld_coefficient_mJ_per_K2_per_mol_of_atoms": 0.78, "density_g_per_cm3": 15.88, "volume_Å3_per_atom": 17.5, "magnetic_order": "none", "formation_energy_with_spin_orbit_eV_per_atom": -0.328, "band_gap_with_spin_orbit_eV": 0.0, "states_at_fermi_level_with_spin_orbit_per_eV_per_atom": 0.35, "dimensions_of_bonding": 3, "is_polar": false, "nearest_neighbours_Å": {"Au–Zn": 2.74, "Zr–Au": 2.86}, "neighbours": {"Zr": "12 Au at 2.86 to 2.97 Å [cuboctahedron]", "Au1": "3 Zn (1 at 2.74 and 2 at 3.04 Å), 8 Au at 2.83 to 2.94 Å and 1 Zr at 2.86 Å [cuboctahedron]", "Au2": "1 Zn at 2.89 Å, 8 Au at 2.92 to 2.96 Å and 3 Zr (1 at 2.92 and 2 at 2.94 Å) [cuboctahedron]", "Au3": "2 Zn at 2.84 Å, 8 Au at 2.89 to 2.94 Å and 2 Zr at 2.97 Å [cuboctahedron]", "Zn": "12 Au at 2.74 to 3.04 Å [cuboctahedron]"}, "shortest_distances_of_other_pairs_Å": {"Zr–Zn": 4.0}, "lowest_mixture_of_other_formulas": [{"formula": "ZrAu4", "space_group": "Pnma", "share_of_atoms": 0.625, "formation_energy_eV_per_atom": -0.464, "structure_is_from": "the Materials Project"}, {"formula": "Au5Zn3", "space_group": "Ibam", "share_of_atoms": 0.25, "formation_energy_eV_per_atom": -0.192, "structure_is_from": "the Materials Project"}, {"formula": "Au3Zn", "space_group": "Cmce", "share_of_atoms": 0.125, "formation_energy_eV_per_atom": -0.149, "structure_is_from": "the Materials Project"}], "energy_above_that_mixture_meV_per_atom": 45}, "notes_on_the_results": {"notes": ["No lower state came from starting with parallel or opposed spins."]}, "run_times": {"relaxation_and_ground_state": ["The learned potential PET-MAD, first guess at the structure, which DFT may not use (8 atoms): 11 s on 4 vCPUs (AMD EPYC).", "Our DFT code, r²SCAN single point, 7 runs (8 atoms): from 11 s (64 k-points, spin-polarised) to 24 s (240 k-points, spin-polarised, light settings) on 4 vCPUs (AMD EPYC), summing to 1.9 min.", "Our DFT code, r²SCAN single point, 5 runs: from 13 s (8 atoms, 720 k-points) to 21 s (16 atoms, 120 k-points, spin-polarised, light settings) on 16 vCPUs (AMD EPYC), summing to 84 s.", "Our DFT code, r²SCAN relaxation (8 atoms, 288 k-points, 5 steps): 15 s on 16 vCPUs (AMD EPYC).", "Our DFT code, r²SCAN single point with band energies (8 atoms, 375 k-points, bands at 432 k-points): 14 s on 16 vCPUs (AMD EPYC).", "Our DFT code, r²SCAN single point with density of states (8 atoms, 196 k-points, 1,568-point k-mesh for the density of states): 13 s on 16 vCPUs (AMD EPYC).", "Our DFT code, r²SCAN+SOC single point with density of states (8 atoms, 196 k-points, 1,568-point k-mesh for the density of states): 47 s on 16 vCPUs (AMD EPYC).", "Together these used 55 vCPU-minutes."]}}